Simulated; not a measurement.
{"formula": "CrMnIr4Ga2", "space_group": "P4/mmm", "property": "orbital make-up of the electronic states", "method": {"name": "r²SCAN, with Löwdin's projections of the states", "program": "our DFT code", "known_error": "In our tests on 61 crystals, our DFT code and VASP agreed within 0.05 eV on a centre and 1 point on a share nine times in ten, but another choice of orbitals often changes a share by 10 to 60% of itself, and typically moves a centre by 0.1 eV, or by 0.3 for an early metal's d and 0.7 for a metal's p."}, "notes": ["Our DFT code projects the states on free atoms' orbitals, made orthogonal by Löwdin's method, and our own script averages over energy, so counts and shares are approximate.", "A shell's centre is the mean energy of the middle 80% of its filled states, over all its element's atoms, and its marks are the means around their 10% and 90% points. Its count includes its share of the bonds, so a formally empty shell has one too.", "Energies are from the Fermi level, and states are counted down to −12 eV, or −17 for Cr 3d, Ga 4s and Ga 4p. A shell may have gaps between its marks, so its centre is a mean and needn't be a level. Weight in a distant band can pull a mark far out, and the centre too.", "Densities of states are of both spins, and are converged to about 5%, except beside narrow peaks and in dips. Those at the Fermi level are averaged over about 0.1 eV, so beside a steep edge they take in its tail.", "The rest of the states lies in shells that aren't named, such as most elements' outer s, or in no orbital, as between the atoms. Most metals' empty p shells aren't projected on, so their neighbours' counts and shares take in part of that weight.", "These states are calculated without spin–orbit coupling, which would split Ir 5d.", "The remaining notes are on the crystal's structure and ground state.", "r²SCAN can give a metal moments that are too large, or that the real one lacks, and can choose the wrong order."], "caution": "The crystal's structure or ground state is in some doubt; see the notes after the results.", "structure": {"cell": {"a": 4.266, "c": 6.074}, "sites": [["Cr", "1a", 0, 0, 0], ["Mn", "1d", 0.5, 0.5, 0.5], ["Ir", "4i", 0, 0.5, 0.2458], ["Ga", "1b", 0, 0, 0.5], ["Ga", "1c", 0.5, 0.5, 0]], "relaxed_in": "r²SCAN", "starting_structure": "a calculated one from the Open Quantum Materials Database"}, "values": {"filled_shells": {"Cr 3d": {"electrons_per_atom": 4.9, "centre_eV": -2.63, "lower_mark_eV": -5.6, "upper_mark_eV": -0.9}, "Mn 3d": {"electrons_per_atom": 5.5, "centre_eV": -2.96, "lower_mark_eV": -5.3, "upper_mark_eV": -0.9}, "Ir 5d": {"electrons_per_atom": 8.1, "centre_eV": -3.5, "lower_mark_eV": -5.9, "upper_mark_eV": -1.4}, "Ga 4s": {"electrons_per_atom": 1.2, "centre_eV": -8.12, "lower_mark_eV": -10.2, "upper_mark_eV": -2.4}, "Ga 4p": {"electrons_per_atom": 2.4, "centre_eV": -4.89, "lower_mark_eV": -7.5, "upper_mark_eV": -1.7}}, "states_at_the_fermi_level_per_eV_per_atom": 0.4, "mean_states_per_eV_per_atom_in_ranges_from_the_fermi_level": {"−1.5 to 0 eV": 0.56, "−0.3 to 0 eV": 0.25, "0 to 0.3 eV": 0.43, "0 to 1.5 eV": 0.57}, "shares_at_the_fermi_level_percent": {"Ir 5d": 62, "Cr 3d": 29, "Ga 4p": 3, "Mn 3d": 3, "the rest": 2}, "states_at_the_fermi_level_per_eV_per_atom_of_its_element": {"Cr 3d": 0.94, "Mn 3d": 0.095, "Ir 5d": 0.49, "Ga 4s": 0.005, "Ga 4p": 0.051}}, "ground_state": {"method": "r²SCAN", "program": "our DFT code", "energy_above_hull_meV_per_atom": 0, "magnetic_order": "ferrimagnetic"}, "notes_on_the_results": {"notes": ["Within 1.5 eV of the Fermi level the density of states, per eV and atom and averaged over about 0.1 eV, is highest (0.93) at −1.20 eV. Within 1.5 eV of the Fermi level it is lowest (0.21) at −0.20 eV.", "The remaining notes are on the crystal's structure and ground state.", "In its magnetic order, a distortion shifts atoms by up to 0.01 Å, which is averaged out in the structure that is given."]}, "run_times": {"this_property": ["Our DFT code, r²SCAN single point with density of states (32 atoms, 100 k-points, 800-point k-mesh for the density of states, spin-polarised): 7.3 min on 16 vCPUs (AMD EPYC)."]}}